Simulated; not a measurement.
{"series": "Pb through sheets with one chalcogen vacancy in the upper face", "what_changes": "the sheet", "about": "These values are gathered from the members' own records, and the series may have further members that aren't given here. A pair of members is compared in the methods that have both. The methods disagree on it if two put it in opposite orders, each by more than any stated margin, and it's otherwise too close to tell if one is within that margin. Signs are counted likewise. A percentage is null where the mean size is within the margin. Agreement between methods doesn't show that they're right.", "quantities": [{"quantity": "the barrier for one neutral atom to pass through, from where it lands on the upper face (0 where it falls into the opening; a low one can hide a deep trap, as it leaves out the energy to get away), in eV", "methods_and_checks": ["Plane-wave PAW DFT in our DFT code, on a neutral, free-standing sheet. r²SCAN+rVV10 (in TaS₂ and NbS₂, rev-vdW-DF2) relaxed the minima and paths, which the learned potential PET-MAD-S 1.6 proposed, and the other functionals are single points at its structures. The barriers are unchecked, as we found no measured one for a metal's passage through a known opening. Against related measurements, mostly on supported sheets or bulk crystals, r²SCAN+rVV10 missed two of our marks. Taking a top under the free atom's energy plus 0.3 eV as passable, it gave 4 of 5 reported outcomes (3 of them inferred with DFT's help), but not the only one that was blocked, Au at bilayer silica. For K on graphene it gave a binding 46% (0.46 eV) stronger, and a height just over 7% lower, than those on graphite, against marks of 25% and 7%. It met our marks on 6 bond lengths in graphene's holes (1.2% off on average; 4 are EXAFS fits of N-doped carbon powders) and on adatoms' sites and magnetism (5 of 6 right, but not Co's site). The search can miss a lower path or minimum. A second one, with other random starts and twice the effort, moved 5 of 58 random cases' barriers by over 0.1 eV: one down by 0.4 eV (53%), and four up by 8 to 14%. Another learned potential led DFT to a barrier over 0.1 eV lower in 2 of 27 (by 4 to 5%), and to such a deeper minimum in 1 of 28 (by 7% of its binding). Cells about twice as large moved 10 barriers by 0.05 eV on average (1.5% of their mean, but 45% of the smallest), and their binding energies by up to 7%, though the cases that depend most on the k-mesh weren't among them. In 4 cases VASP, on the same structures, differed by up to 0.02 eV in the barrier (at most 8%) and up to 0.13 eV in the binding energy (29% of that one)."], "members": [{"member": "monolayer 1H-MoSe₂", "r²SCAN+rVV10": 6.55, "HSE06+rVV10": 6.38, "rev-vdW-DF2": 6.37, "RPBE": 6.39}, {"member": "monolayer 1H-MoS₂", "note": "In r²SCAN+rVV10 the cell's moment is 2 μB at the upper landing and 0 at the top, so the barrier assumes that the spin changes freely on the way.", "r²SCAN+rVV10": 7.94, "HSE06+rVV10": 7.71, "rev-vdW-DF2": 7.64, "RPBE": 7.72}, {"member": "monolayer 1H-MoTe₂", "note": "In r²SCAN+rVV10 the cell's moment is 2 μB at the upper landing and 0 at the top, so the barrier assumes that the spin changes freely on the way.", "r²SCAN+rVV10": 4.32, "HSE06+rVV10": 4.81, "rev-vdW-DF2": 4.1, "RPBE": 3.74}, {"member": "monolayer 1H-NbS₂", "note": "On the way from below the atom meets a trap, out of which it has to climb about 5.2 eV in rev-vdW-DF2, more than the barrier from that side.", "rev-vdW-DF2": 5.18, "r²SCAN+rVV10": 5.54, "RPBE": 5.1}, {"member": "monolayer 1H-TaS₂", "rev-vdW-DF2": 5.81, "r²SCAN+rVV10": 6.05, "RPBE": 5.9}, {"member": "monolayer 1H-WSe₂", "r²SCAN+rVV10": 7.19, "HSE06+rVV10": 7.15, "rev-vdW-DF2": 6.99, "RPBE": 7.07}, {"member": "monolayer 1H-WS₂", "note": "In r²SCAN+rVV10 the cell's moment is 2 μB at the upper landing and 0 at the top, so the barrier assumes that the spin changes freely on the way.", "r²SCAN+rVV10": 8.79, "HSE06+rVV10": 8.66, "rev-vdW-DF2": 8.51, "RPBE": 8.64}, {"member": "monolayer 1T-HfSe₂", "note": "In r²SCAN+rVV10 the cell's moment is 2 μB at the upper landing and 0 at the top, so the barrier assumes that the spin changes freely on the way. The finer k-mesh moved r²SCAN+rVV10's barrier from 3.70 to 3.98 eV, so it probably depends on the cell's size too. On that mesh the guest leaves a band partly filled, which at this coverage costs an energy that a lone atom wouldn't pay.", "r²SCAN+rVV10": 3.98, "HSE06+rVV10": 3.84, "rev-vdW-DF2": 3.6, "RPBE": 3.81}, {"member": "monolayer 1T-HfS₂", "r²SCAN+rVV10": 4.71, "HSE06+rVV10": 4.54, "rev-vdW-DF2": 4.44, "RPBE": 4.72}, {"member": "monolayer 1T-PtSe₂", "note": "In r²SCAN+rVV10 the cell's moment is 2 μB at the upper landing and 0 at the top, so the barrier assumes that the spin changes freely on the way. The finer k-mesh moved r²SCAN+rVV10's binding energy from 3.62 to 3.90 eV, so it probably depends on the cell's size too. The finer k-mesh moved r²SCAN+rVV10's barrier from 2.60 to 2.94 eV, so it probably depends on the cell's size too.", "r²SCAN+rVV10": 2.94, "HSE06+rVV10": 3.02, "rev-vdW-DF2": 2.64, "RPBE": 2.53}, {"member": "monolayer 1T-PtS₂", "note": "In r²SCAN+rVV10 the cell's moment is 2 μB at the upper landing and 0 at the top, so the barrier assumes that the spin changes freely on the way. The finer k-mesh moved r²SCAN+rVV10's barrier from 2.63 to 2.91 eV, so it probably depends on the cell's size too.", "r²SCAN+rVV10": 2.91, "HSE06+rVV10": 3.03, "rev-vdW-DF2": 2.63, "RPBE": 2.57}, {"member": "monolayer 1T-SnS₂", "r²SCAN+rVV10": 1.95, "HSE06+rVV10": 2.05, "rev-vdW-DF2": 1.57, "RPBE": 0.9}, {"member": "monolayer 1T-TiS₂", "note": "In r²SCAN+rVV10 the cell's moment is 1 μB at the upper landing and 4 at the top, so the barrier assumes that the spin changes freely on the way.", "r²SCAN+rVV10": 3.83, "HSE06+rVV10": 3.55, "rev-vdW-DF2": 3.59, "RPBE": 3.66}, {"member": "monolayer 1T-ZrS₂", "r²SCAN+rVV10": 3.8, "HSE06+rVV10": 3.57, "rev-vdW-DF2": 3.58, "RPBE": 3.57}, {"member": "monolayer GaS", "note": "In r²SCAN+rVV10 the cell's moment is 2 μB at the upper landing and 0 at the top, so the barrier assumes that the spin changes freely on the way.", "r²SCAN+rVV10": 3.29, "HSE06+rVV10": 3.11, "rev-vdW-DF2": 2.57, "RPBE": 2.69}, {"member": "monolayer GaSe", "note": "On the way from below the atom meets a trap, out of which it has to climb about 2.1 eV in r²SCAN+rVV10, more than the barrier from that side. In r²SCAN+rVV10 the cell's moment is 2 μB at the upper landing and 0 at the top, so the barrier assumes that the spin changes freely on the way. The finer k-mesh moved r²SCAN+rVV10's binding energy from 2.43 to 2.70 eV, so it probably depends on the cell's size too.", "r²SCAN+rVV10": 2.75, "HSE06+rVV10": 2.55, "rev-vdW-DF2": 1.99, "RPBE": 2.22}, {"member": "monolayer InSe", "note": "In r²SCAN+rVV10 the cell's moment is 2 μB at the upper landing and 0 at the top, so the barrier assumes that the spin changes freely on the way.", "r²SCAN+rVV10": 1.76, "HSE06+rVV10": 1.6, "rev-vdW-DF2": 1.21, "RPBE": 1.48}], "agreement": {"margin": 0.1, "all methods": {"on_each_member's_sign": {"agree": 17, "disagree": 0}, "on_each_pair's_order": {"agree": 126, "too_close_to_tell": 8}}, "rev-vdW-DF2 against r²SCAN+rVV10": {"on_each_member's_sign": {"agree": 17, "disagree": 0}, "on_each_pair's_order": {"agree": 130, "disagree": 0, "too_close_to_tell": 6}, "mean_difference": -0.346, "mean_absolute_difference_as_percent_of_the_mean_size": 7.5, "mean_absolute_difference_in_changes_between_members_as_percent_of_their_mean_size": 7.3}, "RPBE against r²SCAN+rVV10": {"on_each_member's_sign": {"agree": 17, "disagree": 0}, "on_each_pair's_order": {"agree": 131, "too_close_to_tell": 4}, "mean_difference": -0.329, "mean_absolute_difference_as_percent_of_the_mean_size": 7.2, "mean_absolute_difference_in_changes_between_members_as_percent_of_their_mean_size": 11.3}, "HSE06+rVV10 against r²SCAN+rVV10": {"on_each_member's_sign": {"agree": 15, "disagree": 0}, "on_each_pair's_order": {"agree": 100, "too_close_to_tell": 4}, "mean_difference": -0.076, "mean_absolute_difference_as_percent_of_the_mean_size": 4.1, "mean_absolute_difference_in_changes_between_members_as_percent_of_their_mean_size": 8.3}}}, {"quantity": "the atom's binding energy in the deepest minimum that was found at the opening with the sheet's atoms in their places, from the free atom (positive where it binds), in eV", "methods_and_checks": ["Plane-wave PAW DFT in our DFT code, on a neutral, free-standing sheet. r²SCAN+rVV10 (in TaS₂ and NbS₂, rev-vdW-DF2) relaxed the minima and paths, which the learned potential PET-MAD-S 1.6 proposed, and the other functionals are single points at its structures. The barriers are unchecked, as we found no measured one for a metal's passage through a known opening. Against related measurements, mostly on supported sheets or bulk crystals, r²SCAN+rVV10 missed two of our marks. Taking a top under the free atom's energy plus 0.3 eV as passable, it gave 4 of 5 reported outcomes (3 of them inferred with DFT's help), but not the only one that was blocked, Au at bilayer silica. For K on graphene it gave a binding 46% (0.46 eV) stronger, and a height just over 7% lower, than those on graphite, against marks of 25% and 7%. It met our marks on 6 bond lengths in graphene's holes (1.2% off on average; 4 are EXAFS fits of N-doped carbon powders) and on adatoms' sites and magnetism (5 of 6 right, but not Co's site). The search can miss a lower path or minimum. A second one, with other random starts and twice the effort, moved 5 of 58 random cases' barriers by over 0.1 eV: one down by 0.4 eV (53%), and four up by 8 to 14%. Another learned potential led DFT to a barrier over 0.1 eV lower in 2 of 27 (by 4 to 5%), and to such a deeper minimum in 1 of 28 (by 7% of its binding). Cells about twice as large moved 10 barriers by 0.05 eV on average (1.5% of their mean, but 45% of the smallest), and their binding energies by up to 7%, though the cases that depend most on the k-mesh weren't among them. In 4 cases VASP, on the same structures, differed by up to 0.02 eV in the barrier (at most 8%) and up to 0.13 eV in the binding energy (29% of that one)."], "members": [{"member": "monolayer 1H-MoSe₂", "r²SCAN+rVV10": 3.43, "HSE06+rVV10": 3.85, "rev-vdW-DF2": 3.28, "RPBE": 2.41}, {"member": "monolayer 1H-MoS₂", "r²SCAN+rVV10": 3.39, "HSE06+rVV10": 3.78, "rev-vdW-DF2": 3.27, "RPBE": 2.41}, {"member": "monolayer 1H-MoTe₂", "r²SCAN+rVV10": 3.68, "HSE06+rVV10": 4.17, "rev-vdW-DF2": 3.53, "RPBE": 2.67}, {"member": "monolayer 1H-NbS₂", "rev-vdW-DF2": 3.65, "r²SCAN+rVV10": 3.59, "RPBE": 2.91}, {"member": "monolayer 1H-TaS₂", "rev-vdW-DF2": 3.48, "r²SCAN+rVV10": 3.34, "RPBE": 2.77}, {"member": "monolayer 1H-WSe₂", "r²SCAN+rVV10": 3.03, "HSE06+rVV10": 3.38, "rev-vdW-DF2": 2.91, "RPBE": 2.02}, {"member": "monolayer 1H-WS₂", "r²SCAN+rVV10": 2.96, "HSE06+rVV10": 3.28, "rev-vdW-DF2": 2.88, "RPBE": 1.98}, {"member": "monolayer 1T-HfSe₂", "note": "The finer k-mesh moved r²SCAN+rVV10's barrier from 3.70 to 3.98 eV, so it probably depends on the cell's size too. On that mesh the guest leaves a band partly filled, which at this coverage costs an energy that a lone atom wouldn't pay.", "r²SCAN+rVV10": 2.9, "HSE06+rVV10": 3.07, "rev-vdW-DF2": 2.98, "RPBE": 2.31}, {"member": "monolayer 1T-HfS₂", "r²SCAN+rVV10": 2.92, "HSE06+rVV10": 3.08, "rev-vdW-DF2": 2.99, "RPBE": 2.33}, {"member": "monolayer 1T-PtSe₂", "note": "The finer k-mesh moved r²SCAN+rVV10's binding energy from 3.62 to 3.90 eV, so it probably depends on the cell's size too. The finer k-mesh moved r²SCAN+rVV10's barrier from 2.60 to 2.94 eV, so it probably depends on the cell's size too.", "r²SCAN+rVV10": 3.9, "HSE06+rVV10": 4.08, "rev-vdW-DF2": 3.67, "RPBE": 2.76}, {"member": "monolayer 1T-PtS₂", "note": "The finer k-mesh moved r²SCAN+rVV10's barrier from 2.63 to 2.91 eV, so it probably depends on the cell's size too.", "r²SCAN+rVV10": 3.71, "HSE06+rVV10": 3.91, "rev-vdW-DF2": 3.48, "RPBE": 2.59}, {"member": "monolayer 1T-SnS₂", "r²SCAN+rVV10": 3.27, "HSE06+rVV10": 3.39, "rev-vdW-DF2": 3.39, "RPBE": 2.64}, {"member": "monolayer 1T-TiS₂", "r²SCAN+rVV10": 3.15, "HSE06+rVV10": 3.06, "rev-vdW-DF2": 3.31, "RPBE": 2.53}, {"member": "monolayer 1T-ZrS₂", "r²SCAN+rVV10": 2.95, "HSE06+rVV10": 3.05, "rev-vdW-DF2": 3.01, "RPBE": 2.32}, {"member": "monolayer GaS", "r²SCAN+rVV10": 2.46, "HSE06+rVV10": 2.52, "rev-vdW-DF2": 2.26, "RPBE": 1.52}, {"member": "monolayer GaSe", "note": "The finer k-mesh moved r²SCAN+rVV10's binding energy from 2.43 to 2.70 eV, so it probably depends on the cell's size too.", "r²SCAN+rVV10": 2.7, "HSE06+rVV10": 2.75, "rev-vdW-DF2": 2.45, "RPBE": 1.71}, {"member": "monolayer InSe", "r²SCAN+rVV10": 2.5, "HSE06+rVV10": 2.59, "rev-vdW-DF2": 2.32, "RPBE": 1.64}], "agreement": {"margin": 0.1, "all methods": {"on_each_member's_sign": {"agree": 17, "disagree": 0}, "on_each_pair's_order": {"agree": 91, "disagree": 15, "too_close_to_tell": 30}}, "rev-vdW-DF2 against r²SCAN+rVV10": {"on_each_member's_sign": {"agree": 17, "disagree": 0}, "on_each_pair's_order": {"agree": 109, "disagree": 3, "too_close_to_tell": 24}, "mean_difference": -0.06, "mean_absolute_difference_as_percent_of_the_mean_size": 4.5, "mean_absolute_difference_in_changes_between_members_as_percent_of_their_mean_size": 34.0}, "RPBE against r²SCAN+rVV10": {"on_each_member's_sign": {"agree": 17, "disagree": 0}, "on_each_pair's_order": {"agree": 99, "disagree": 9, "too_close_to_tell": 28}, "mean_difference": -0.845, "mean_absolute_difference_as_percent_of_the_mean_size": 26.7, "mean_absolute_difference_in_changes_between_members_as_percent_of_their_mean_size": 47.9}, "HSE06+rVV10 against r²SCAN+rVV10": {"on_each_member's_sign": {"agree": 15, "disagree": 0}, "on_each_pair's_order": {"agree": 86, "too_close_to_tell": 17}, "mean_difference": 0.201, "mean_absolute_difference_as_percent_of_the_mean_size": 6.8, "mean_absolute_difference_in_changes_between_members_as_percent_of_their_mean_size": 36.9}}}]}